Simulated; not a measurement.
{"material": "amorphous Hf₂Si₂O₅N₂", "defect": "Se in place of O", "method": "These results are calculated by density functional theory, in the hybrid HSE06 unless a key names another functional. The film is modelled by 6 periodic cells, with no surface, which were chosen from 12 for a low energy, a wide gap and few dangling bonds. First the learned potential PET-MAD-S 1.6 quenched them from the melt at about 70 K/ps, with springs to keep hot anions from pairing. r²SCAN then aged each by keeping whichever of over 100 local disturbances lowered it, and r²SCAN+rVV10 relaxed it to zero stress. Plain r²SCAN then relaxed its atoms once more. Each site is a random O atom of a cell. The film only relaxes about the defect, and isn't melted or annealed with it, so an impurity that was there during growth may be bonded otherwise. Our plane-wave PAW DFT code relaxed each charge at fixed volume and spin, first in r²SCAN (500 eV) from distorted starts and from the neighbouring charges' structures, and then in HSE06 (450 eV) from the best of those, at Γ. Spin–orbit coupling and zero-point motion are left out. Charged cells have Kumagai and Oba's correction, and vertical levels that of Gake et al., both in our own code, with the film's dielectric constants from perturbation theory in r²SCAN, at Γ in one to three of its cells.", "known_error": "In our tests, mostly on vacancies, H and main-group guests in oxides and nitrides, a site's thermodynamic level in HSE06 moved by 0.05 eV in VASP at the same structures (root mean square), by 0.2 in a cell four times as large, and by 0.2 with 60% more starts, which moved a mean of six sites by 0.1. Most hardly moved, and a few by 1 eV or more. Those starts moved HSE06's vertical levels by 0.4 eV, and formation energies in both HSE06 and r²SCAN by 0.2, apart from two sites in Si₃N₄. Where we compared them, HSE06's gaps of such cells lay from about 1.5 eV under measured ones (SiO₂ and AlN) to about 1 over (Nb₂O₅), so whether a level near an edge is in a real film's gap isn't settled.", "check_against_measurements": "We found no measured level of an identified defect in an amorphous nitride. In HSE06, eleven vertical levels in amorphous oxides were 0.9 eV from measured absorption, photoemission and detrapping energies (root mean square), which misses our bar of 0.6, though an absorption also has the attraction that these leave out. The error in a change was 1.2 eV, against 2.1 for predicting none. HSE06's thermodynamic levels in two silicate glasses failed against redox potentials in melts: under 80% of pairs were in order, and changes were worse than predicting none. A melt compensates each charge and these cells don't, and the errors follow the defect's charge, by about 1 eV for each unit.", "definitions": "A level is the Fermi level at which two relaxed charges are equal in energy, whatever barrier lies between them. A vertical level keeps the atoms of its first charge, and has no attraction between electron and hole. Each method's edges are its own highest filled and lowest empty levels of the same cell with nothing added. They can be tail states, and they and the film's own traps can lie on the miscoordinated atoms that a fast quench leaves. U is the level at which a charge gains an electron less that at which it loses one. It is given only at sites where every carrier is on or beside the defect, so its mean needn't be the difference of the mean levels. A carrier counts as spread if under about half of it lies in a sphere of 15 atoms' volume. So small a cell can't hold a shallow, hydrogen-like state. A state with no unpaired electron is spin-restricted. Each method has its own state of each charge, which is the lowest that it found, except that one with a spread carrier has to be 0.7 eV lower to count, and one with a carrier trapped elsewhere 0.5 eV. Charges that weren't tried can be lower, as the film itself can trap further carriers. A bond is any contact within 0.45 Å of the covalent radii's sum that no third atom bridges at over 80°. Formation energies have the Fermi level at the method's own valence edge, and exchange atoms with trigonal Se and O₂ molecules. They leave out what the glass itself gained, where undoing the defect shows a gain. An atom's spin or share is that in its Voronoi cell.", "charges_tried": ["+2", "+1", "0", "−1"], "site": "3 of 6", "place_angstrom": [5.44, 9.36, 6.83], "bonds_of_the_O_that_was_there_in_r2scan": "Hf at 1.99, Hf at 2.08, Hf at 2.19 Å", "the_host_cells_atoms_by_number_of_bonds_in_r2scan": {"Hf": {"5": 3, "6": 10, "7": 6, "8": 1}, "N": {"3": 8, "4": 12}, "O": {"2": 19, "3": 29, "4": 2}, "Si": {"4": 20}}, "structure_before_relaxing_made_from_the_r2scan_host": {"lattice_angstrom": [[11.173, -0.176, -0.069], [-0.179, 10.905, -0.076], [-0.07, -0.076, 11.481]], "positions_angstrom": {"Hf1": [9.82, 8.28, 0.69], "Hf2": [6.39, 10.63, 3.7], "Hf3": [3.21, 0.43, 2.74], "Hf4": [1.34, 8.07, 3.59], "Hf5": [1.79, 8.19, 10.33], "Hf6": [5.56, 7.29, 6.98], "Hf7": [5.02, 3.92, 2.46], "Hf8": [0.6, 6.17, 7.95], "Hf9": [10.5, 5.46, 2.31], "Hf10": [8.42, 5.91, 7.16], "Hf11": [3.77, 10.14, 5.66], "Hf12": [1.84, 3.45, 2.27], "Hf13": [9.34, 8.34, 8.86], "Hf14": [0.58, 10.73, 4.97], "Hf15": [7.4, 6.37, 3.82], "Hf16": [4.96, 10.08, 8.61], "Hf17": [9.96, 3.58, 8.81], "Hf18": [3.8, 6.68, 1.12], "Hf19": [6.39, 7.44, 10.22], "Hf20": [0.14, 4.32, 5.33], "N21": [3.0, 10.17, 9.88], "N22": [1.26, 10.11, 2.89], "N23": [10.41, 0.23, 6.31], "N24": [4.33, 10.01, 3.67], "N25": [6.77, 5.69, 5.77], "N26": [5.77, 7.52, 0.62], "N27": [3.21, 7.57, 2.92], "N28": [-0.15, 3.75, 3.24], "N29": [8.05, 8.77, 10.76], "N30": [10.16, 4.67, 6.95], "N31": [0.41, 4.94, 9.56], "N32": [5.6, 9.84, 10.6], "N33": [5.9, 3.23, 7.0], "N34": [0.13, 6.4, 4.53], "N35": [2.65, 0.86, 4.87], "N36": [6.21, 8.26, 3.45], "N37": [6.58, 3.26, 1.05], "N38": [10.32, 7.41, 7.2], "N39": [2.17, 6.42, 11.23], "N40": [5.38, 3.5, 9.83], "O41": [4.33, 7.89, 5.35], "O42": [5.39, 3.59, 4.41], "O43": [4.85, 5.0, 0.46], "O44": [5.8, 5.7, 2.91], "O45": [6.05, 0.85, 8.27], "O46": [3.55, 0.02, 7.58], "O47": [10.53, 1.79, 8.65], "O48": [4.35, 5.33, 6.32], "O49": [3.27, 4.53, 8.61], "O50": [7.12, 5.39, 10.91], "O51": [9.33, 2.32, 4.76], "O52": [8.28, 7.71, 2.04], "O53": [7.72, 0.86, 0.13], "O54": [3.26, 2.95, 6.56], "O55": [5.73, 0.74, 5.55], "O56": [3.17, 4.92, 2.18], "O57": [9.19, 3.77, 10.67], "O58": [1.89, 7.54, 8.53], "O59": [3.61, 2.39, 2.49], "O60": [2.57, 3.73, 10.94], "O61": [8.31, -0.14, 4.65], "O62": [9.6, 10.22, 8.66], "O63": [3.36, 8.66, 0.29], "O64": [2.17, 3.65, 4.31], "O65": [8.97, 2.17, 2.0], "O66": [6.62, 1.28, 2.65], "O67": [8.96, 6.23, 9.4], "O68": [0.69, 4.64, 0.92], "O69": [8.75, 5.17, 3.04], "O70": [10.76, 0.79, 3.36], "O71": [9.62, 6.13, 0.47], "O72": [10.89, 8.16, 10.39], "O73": [1.35, 1.44, 1.63], "O74": [0.79, 2.49, 5.97], "O75": [1.96, 9.22, 5.37], "O76": [1.73, 5.15, 6.59], "O77": [4.94, 7.91, 8.85], "O78": [6.12, 5.7, 8.39], "O79": [7.99, 1.48, 6.75], "O80": [8.77, 7.02, 5.28], "O81": [7.54, 7.78, 7.85], "O82": [10.33, 10.18, 1.06], "O83": [6.92, 9.84, 1.54], "O84": [10.72, 8.76, 4.64], "O85": [3.07, 1.92, 9.27], "O86": [7.95, 4.03, 8.35], "O87": [1.12, 0.15, 8.35], "O88": [0.06, 7.61, 2.02], "O89": [4.17, 0.23, 1.01], "Si90": [2.61, 0.43, 8.86], "Si91": [5.66, 4.38, 5.75], "Si92": [6.31, 4.06, 8.46], "Si93": [2.3, 2.42, 5.38], "Si94": [6.02, 4.16, 11.29], "Si95": [10.72, 0.36, 7.96], "Si96": [0.38, 0.22, 2.14], "Si97": [9.03, 0.92, 5.64], "Si98": [1.39, 4.95, 10.96], "Si99": [10.34, 7.39, 5.42], "Si100": [8.78, 5.3, 10.76], "Si101": [3.14, 4.48, 7.02], "Si102": [9.96, 2.28, 3.25], "Si103": [7.15, 10.2, -0.09], "Si104": [4.07, 10.05, -0.21], "Si105": [6.72, 8.21, 1.81], "Si106": [4.5, 8.25, 3.76], "Si107": [7.47, 1.9, 1.4], "Si108": [3.61, 3.38, 9.73], "Si109": [6.37, 1.56, 6.84], "Se110": [5.44, 9.36, 6.83]}}, "gap_in_hse06_ev": 4.3, "gap_in_r2scan_ev": 3.34, "levels": [{"charges": "+2/+1", "above_valence_edge_in_hse06_ev": 1.6, "below_conduction_edge_in_hse06_ev": 2.71, "above_valence_edge_in_r2scan_ev": 0.89}, {"charges": "+1/0", "above_valence_edge_in_hse06_ev": 1.02, "below_conduction_edge_in_hse06_ev": 3.28, "above_valence_edge_in_r2scan_ev": 0.49}, {"charges": "0/−1", "above_valence_edge_in_hse06_ev": 3.74, "below_conduction_edge_in_hse06_ev": 0.56, "above_valence_edge_in_r2scan_ev": 3.06, "notes_on_hse06": ["Here the spin changes on the atoms beside the Se, and hardly on the Se itself."]}, {"charges": "+2/0", "above_valence_edge_in_hse06_ev": 1.31, "below_conduction_edge_in_hse06_ev": 2.99, "above_valence_edge_in_r2scan_ev": 0.69}], "vertical_levels": [{"from_charge": "+2", "to_charge": "+1", "above_valence_edge_in_hse06_ev": 3.27, "below_conduction_edge_in_hse06_ev": 1.03}, {"from_charge": "+1", "to_charge": "+2", "above_valence_edge_in_hse06_ev": -0.41, "below_conduction_edge_in_hse06_ev": 4.71, "notes_on_hse06": ["Here it lies within the valence band."]}, {"from_charge": "+1", "to_charge": "0", "above_valence_edge_in_hse06_ev": 2.5, "below_conduction_edge_in_hse06_ev": 1.81}, {"from_charge": "−1", "to_charge": "0", "above_valence_edge_in_hse06_ev": 2.64, "below_conduction_edge_in_hse06_ev": 1.66}], "u_by_charge_in_hse06_ev": {"+1": -0.57, "0": 2.72}, "states_in_hse06": [{"charge": "+2", "unpaired_electrons": 0, "carriers": "on or beside the defect", "lowest_of_the_charges_tried_at_fermi_levels": "below 1.31 eV", "formation_energy_in_r2scan_ev": 2.48, "correction_included_in_hse06_ev": 0.85, "bonds_of_the_added_Se": "O at 1.87, Hf at 2.73, Hf at 2.81 Å", "new_bonds_between_anions": ["O81–Se110 at 1.87 Å"], "other_minima": [{"uncorrected_energy_over_this_in_hse06_ev": 1.0, "unpaired_electrons": 2, "carriers": "some trapped elsewhere in the film"}], "unpaired_electrons_tried_in_either_method": [0, 2], "starts": {"HSE06": 2, "r²SCAN": 16}, "largest_force_ev_per_angstrom": 0.023, "relaxed_positions_of_atoms_that_moved_over_0.15_angstrom": {"Hf3": [3.15, 0.45, 2.6], "Hf6": [5.44, 7.04, 6.92], "Hf11": [3.55, 10.4, 5.54], "Hf13": [9.53, 8.33, 8.98], "Hf14": [0.45, 10.72, 4.9], "Hf16": [5.11, 10.08, 8.65], "N35": [2.51, 0.91, 4.78], "O41": [4.4, 8.24, 5.53], "O46": [3.73, -0.09, 7.59], "O55": [5.75, 0.55, 5.72], "O61": [8.3, 0.03, 4.58], "O62": [9.82, 10.18, 8.68], "O77": [5.05, 7.99, 8.69], "O87": [1.25, 0.19, 8.16], "Se110": [7.1, 9.22, 6.85]}}, {"charge": "+1", "unpaired_electrons": 1, "carriers": "on or beside the defect", "formation_energy_in_r2scan_ev": 3.37, "correction_included_in_hse06_ev": 0.29, "bonds_of_the_added_Se": "Hf at 2.68, Hf at 2.74 Å", "atoms_with_most_spin": [{"atom": "Se110", "spin": 0.62}, {"atom": "O81", "spin": 0.2, "from_the_added_atom_angstrom": 2.4, "bonds": "Hf at 2.14, Hf at 2.16, Hf at 2.32, Hf at 2.52 Å"}], "unpaired_electrons_tried_in_either_method": [1], "starts": {"HSE06": 1, "r²SCAN": 12}, "largest_force_ev_per_angstrom": 0.011, "relaxed_positions_of_atoms_that_moved_over_0.15_angstrom": {"Hf6": [5.47, 7.08, 6.96], "Hf11": [3.59, 10.41, 5.53], "Hf13": [9.45, 8.28, 8.98], "Hf16": [5.13, 10.11, 8.62], "N35": [2.55, 0.92, 4.76], "O41": [4.38, 8.23, 5.52], "O46": [3.71, -0.08, 7.58], "O51": [9.41, 2.45, 4.77], "O61": [8.32, 0.1, 4.53], "O62": [9.85, 10.11, 8.67], "O67": [9.27, 6.09, 9.4], "O77": [4.97, 8.02, 8.71], "O78": [5.82, 5.67, 8.46], "O79": [7.97, 1.61, 6.69], "O81": [7.6, 7.5, 8.24], "O87": [1.24, 0.24, 8.15], "Se110": [6.95, 9.3, 6.74]}}, {"charge": "0", "unpaired_electrons": 0, "lowest_of_the_charges_tried_at_fermi_levels": "above 1.31 eV and below 3.74 eV", "formation_energy_in_r2scan_ev": 3.86, "bonds_of_the_added_Se": "Hf at 2.60, Hf at 2.65, Hf at 2.99, Hf at 3.08 Å", "unpaired_electrons_tried_in_either_method": [0], "starts": {"HSE06": 1, "r²SCAN": 9}, "largest_force_ev_per_angstrom": 0.047, "relaxed_positions_of_atoms_that_moved_over_0.15_angstrom": {"Hf6": [5.36, 7.1, 6.93], "Hf11": [3.7, 10.32, 5.56], "Hf13": [9.44, 8.27, 9.02], "Hf16": [5.08, 10.15, 8.57], "N31": [0.5, 4.76, 9.56], "O41": [4.22, 8.02, 5.42], "O51": [9.44, 2.47, 4.79], "O55": [5.62, 0.94, 5.5], "O61": [8.36, 0.12, 4.49], "O62": [9.75, 10.11, 8.66], "O67": [9.37, 6.06, 9.43], "O72": [10.94, 8.15, 10.53], "O77": [4.94, 8.04, 8.69], "O78": [5.8, 5.71, 8.48], "O79": [7.94, 1.62, 6.66], "O81": [7.64, 7.49, 8.33], "O86": [7.88, 4.19, 8.39], "O87": [1.17, 0.25, 8.25], "Se110": [6.49, 9.39, 6.45]}}, {"charge": "−1", "unpaired_electrons": 1, "carriers": "on or beside the defect", "lowest_of_the_charges_tried_at_fermi_levels": "above 3.74 eV", "formation_energy_in_r2scan_ev": 6.92, "correction_included_in_hse06_ev": -0.04, "bonds_of_the_added_Se": "Hf at 2.60, Hf at 2.71, Hf at 2.97, Hf at 3.11 Å", "atoms_with_most_spin": [{"atom": "Hf16", "spin": 0.28, "from_the_added_atom_angstrom": 2.7, "bonds": "O at 1.96, O at 2.11, O at 2.15, N at 2.17, N at 2.40, Se at 2.71 Å"}, {"atom": "Hf11", "spin": 0.25, "from_the_added_atom_angstrom": 3.1, "bonds": "O at 2.04, O at 2.05, N at 2.10, N at 2.24, O at 2.29, O at 2.39, Se at 3.11 Å"}], "unpaired_electrons_tried_in_either_method": [1], "starts": {"HSE06": 1, "r²SCAN": 9}, "largest_force_ev_per_angstrom": 0.015, "relaxed_positions_of_atoms_that_moved_over_0.15_angstrom": {"Hf6": [5.29, 7.14, 6.94], "Hf13": [9.45, 8.27, 9.02], "Hf16": [5.01, 10.11, 8.47], "N31": [0.5, 4.74, 9.56], "O47": [10.38, 1.74, 8.66], "O51": [9.46, 2.46, 4.8], "O55": [5.65, 0.89, 5.5], "O61": [8.38, 0.13, 4.47], "O62": [9.72, 10.12, 8.65], "O67": [9.39, 6.04, 9.42], "O78": [5.82, 5.7, 8.42], "O79": [7.96, 1.61, 6.66], "O81": [7.67, 7.48, 8.39], "O86": [7.88, 4.17, 8.39], "Se110": [6.62, 9.32, 6.43]}}]}